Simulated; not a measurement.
{"formula": "CsHg3Br7", "space_group": "C2/m", "property": "spin–orbit splittings at the band edges", "method": {"name": "r²SCAN with spin–orbit coupling", "program": "dft", "known_error": "In our tests on 11 semiconductors with no atom heavier than tellurium, r²SCAN's split-off energies were typically 5% under the measured ones (in Carrier and Wei, arXiv:cond-mat/0403409), while its gaps are usually too narrow, and its spin splittings have had only one test against measurement (Sakano et al., arXiv:1205.3005)."}, "notes": ["The bands, and so the gap, were made self-consistent with spin–orbit coupling, with no atom moved.", "The crystal has an inversion, which with time reversal keeps every level twofold, so no band's spins are split.", "Coordinates of k are in the reciprocal axes of the conventional cell.", "The remaining notes are on the crystal's structure and ground state.", "The gap of a halide in r²SCAN+rVV10 is typically 25 to 35% too narrow, by our tests."], "caution": "The crystal's structure or ground state is in some doubt; see the notes after the results.", "values": {"r²SCAN_gap_without_the_coupling_eV": 2.05, "r²SCAN_gap_with_the_coupling_eV": 2.01, "valence_top_at": "zone-boundary point k = (0.5, 0.5, 0)", "conduction_bottom_at": "Γ", "valence_spin_splitting_meV": 0, "valence_spin_splitting_coefficient_α_eV_Å": 0, "conduction_spin_splitting_meV": 0, "conduction_spin_splitting_coefficient_α_eV_Å": 0}, "structure": {"cell": {"a": 9.258, "b": 11.237, "c": 6.863, "beta": 93.03}, "sites": [["Cs", "2a", 0, 0, 0], ["Hg", "2b", 0, 0.5, 0], ["Hg", "4h", 0, 0.2658, 0.5], ["Br", "2c", 0, 0, 0.5], ["Br", "4i", 0.3462, 0, 0.2839], ["Br", "8j", 0.1667, 0.2885, 0.2261]], "relaxed_in": "r²SCAN+rVV10", "starting_structure": "a calculated one from the Alexandria database"}, "ground_state": {"method": "r²SCAN+rVV10", "program": "dft", "energy_above_hull_meV_per_atom": 23, "magnetic_order": "none"}, "notes_on_the_results": {"notes": ["Without the coupling, the valence edge at the zone-boundary point k = (0.5, 0.5, 0) has three levels within 368 meV. With it, the second pair of levels there lies 238 meV lower than the first, and the third 429 meV lower. The closest fit to one threefold level has a split-off energy of 188 meV. That doesn't count as a value, since levels so far apart may be unrelated, and fit by chance.", "Without the coupling, the conduction edge isn't a threefold level that lies clear of the other bands, so it gets no split-off energy.", "The remaining notes are on the crystal's structure and ground state.", "The crystal's relaxation moved far from the starting structure.", "The crystal's strongest bonds, judged by their lengths, formed layers before its relaxation, and now form a three-dimensional network."]}, "run_times": {"this_property": ["r²SCAN single point, 2 runs (11 atoms): 17 s (24 k-points) and 37 s (120 k-points) on 4 vCPUs (Intel Xeon).", "r²SCAN single point with band energies (11 atoms, 24 k-points, bands at 77 k-points): 14 s on 16 vCPUs (Intel Xeon).", "r²SCAN single point with band energies (11 atoms, 24 k-points, bands at 36 k-points): 33 s on 4 vCPUs (Intel Xeon).", "r²SCAN+SOC single point with band energies (11 atoms, 24 k-points, with a search for the band edges over many further k-points): 23 s on 16 vCPUs (Intel Xeon).", "Together these used 16 vCPU-minutes."]}}